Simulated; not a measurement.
{"formula": "MgAl2O4", "space_group": "Fd-3m", "property": "the optical frequencies, with the atoms that move in each", "method": {"name": "lattice dynamics at Γ, starting from the crystal as relaxed in rev-vdW-DF2", "program": "VASP 6.6.1", "run_in": "rev-vdW-DF2", "as_run": ["VASP calculated the vibrations at Γ from displacements in rev-vdW-DF2, for the relaxed crystal."], "in_general": "The harmonic frequencies at the zone centre of the primitive cell are calculated in the ground state's own method and magnetic order, for a metal or an insulator. They leave out the longitudinal shift, anharmonicity and the rest of the zone, so they can't show that a crystal is stable. Against 15 or more crystals' measurements, r²SCAN's and HSE06's highest frequency was typically 2 or 3% off, more if soft. Our DFT code gives the force constants, or VASP the forces on displaced atoms, from which our own scripts take them. The scripts impose the crystal's symmetry and the acoustic sum rule, and find the modes."}, "notes": ["VASP calculated the vibrations at Γ from displacements in rev-vdW-DF2, for the relaxed crystal."], "values": {"lowest_optical_vibration_at_Γ_in_cm⁻¹": 254, "highest_vibration_at_Γ_without_the_longitudinal_shift_in_cm⁻¹": 744}, "structure": {"origin_choice": 2, "cell": {"a": 8.132}, "sites": [["Mg", "8a", 0.125, 0.125, 0.125], ["Al", "16d", 0.5, 0.5, 0.5], ["O", "32e", 0.2635, 0.2635, 0.2635]], "relaxed_in": "rev-vdW-DF2", "starting_structure": "a measured one from the Crystallography Open Database"}, "notes_on_the_results": {"notes": ["Optical vibrations at Γ in cm⁻¹, each with the element that has the largest share of its kinetic energy: 254 (×3, 79% Al), 299 (×3, 51% Mg), 306 (×3, 70% Mg), 336 (×3, 100% O), 384 (×2, 100% Al), 397 (×2, 100% O), 448 (×3, 79% O), 467 (×3, 52% Al), 543 (×3, 77% O), 567 (×3, 46% Al), 584 (×2, 100% O), 644 (99% Al), 649 (×3, 93% O), 657 (×3, 60% O), 730 (99% O), 744 (100% O). In a polar crystal these are the transverse frequencies.", "Each element's frequency in cm⁻¹, if one of its atoms moved in every primitive cell, all in step, with the other atoms held, as a root mean square over sites and directions: Mg 392, Al 441 and O 512. The root mean square of all the frequencies at Γ, with the three acoustic ones as zero, is 476 cm⁻¹."]}, "run_times": {"this_calculation": ["VASP, rev-vdW-DF2 forces in one displaced cell for Γ phonons, 4 runs (14 atoms, 4×4×4 k-mesh): 67 s to 2.8 min each on 16 vCPUs, summing to 8.1 min."]}}